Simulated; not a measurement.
{"step": "CCCO* → C2* + CO*", "face": "Rh(100)", "about": "Part of a network of reactions for the thermal atomic layer deposition of Rh on itself. The slab was cut from the crystal at rev-vdW-DF2's lattice (a = 3.811 Å), and is 7.6 Å thick, with its lowest 60% of atoms held. In rev-vdW-DF2 its surface energy is 14% above that of the lowest face that was tried, (111). In rev-vdW-DF2's tests of this slab with Cl, CO and an adatom, a finer k-mesh than the energies' moved an energy of adsorption by up to 0.01 eV (0.6%), a wider cell (where the site was the same) by 0.007 eV (0.4%), and more held layers by 0.02 eV (1.1%), where the percentages are of those energies' mean size.", "method": "Plane-wave PAW DFT in our DFT code. rev-vdW-DF2 made the structures and vibrations, from starts that learned potentials proposed, and r²SCAN+rVV10, optB88-vdW and RPBE are single points on those structures. optB88-vdW is close kin to rev-vdW-DF2, so their agreement shows little, and RPBE has no dispersion, so it binds large fragments too weakly. A star marks what is adsorbed. Each fragment is alone in its cell on a clean face, where a film that grows is crowded and rough. Energies are electronic, with no zero-point energy unless they say so. The slab is Rh80, with its lowest 48 atoms held, in a cell of 1.16 nm² by 25 Å, with a dipole correction. Its k-mesh is 2×2 shifted for structures and 3×3 for energies, which are extrapolated from a Gaussian smearing of 0.2 eV. Each energy had a search for lower electronic states. rev-vdW-DF2's also tested for a magnet, and the other methods have spin only where it found one. Wavenumbers are with the slab held still, so by the reduced mass the stretch of a bond to one of its atoms is too low, by up to about half where that atom is much the lighter. Reactants and products are each at their lowest found, and apart, from runs that aren't among those timed here. Atoms count as bonded within 1.22 times the sum of their covalent radii plus 0.1 Å, and hollows of different stacking aren't told apart.", "search": "The learned potential PET-MAD began 18 scans and 40 guesses with the bonds half made, and refined the lowest, which it also tried at 24 other places. Another learned potential climbed from 32 copies of the lowest tops. DFT tried 2 of the lowest paths, and a lower one may exist. Moves between sites and conformers are taken to be faster than the step. One calculator jumped between all these structures, which is the likely cause of any warning on its trajectory's energy.", "known_errors": ["Against 15 barriers of small molecules on Ru, Rh, Ir and NiAl, derived from measurements (three are those of functionals that match molecular beams, one of them RPBE), the mean absolute error was 0.41 eV (46% of the mean size) in rev-vdW-DF2, 0.50 (55%) in r²SCAN+rVV10, 0.35 (39%) in optB88-vdW and 0.16 (18%) in RPBE. On average rev-vdW-DF2 put the 7 from the gas 0.56 eV (77%) too low, the 5 splittings on the surface 0.29 eV (31%) too low and the 3 recombinations 0.28 eV (22%) too high. In rev-vdW-DF2, 29 differences between them of over 0.2 eV (0.87 on average) were 58% off, and 86% had the right sign. So rev-vdW-DF2 missed our pass mark (0.2 eV and 25%, with differences under 50% off and 85% right in sign). RPBE met it. Trends between faces are barely tested. No measured case had a halogen, a precursor or a large ligand, or was on Mo or a silicide.", "No measured case had B, Si, P, a bare cluster or a C–C scission, and the error in an energy of formation grows with each atom.", "A random 162 steps were searched again on PET-MAD alone, about three times as hard and from another seed. In rev-vdW-DF2 its top was over 0.1 eV lower (about 14% of a typical barrier) in 24, and that much higher in 11. Only 10 of the lower ones were converged saddles that lead to the products, and those were at most 0.5 eV lower.", "As a test of the program alone, VASP made r²SCAN+rVV10 single points on the same structures for 1099 steps of smaller fragments without spin. Its barriers differed from our DFT code's by a mean 0.004 eV (0.6% of their mean size), and by at most 0.03."], "outcome": "The top is a saddle that was converged on DFT's forces, with a negative curvature along its mode. DFT relaxations from its two sides gave the structures before and after it. Those could stop at 0.05 eV/Å, so either may be a shelf and no true minimum.", "top_above_the_reactants_eV": {"rev-vdW-DF2": 0.63, "r²SCAN+rVV10": 0.61, "optB88-vdW": 0.6, "RPBE": 0.63, "range": "0.03 eV, 5% of their mean size (0.03 eV without RPBE)"}, "reaction_energy_eV": {"rev-vdW-DF2": -0.39, "r²SCAN+rVV10": -0.52, "optB88-vdW": -0.42, "RPBE": -0.35, "range": "0.17 eV, 40% of their mean size (0.13 eV without RPBE)", "signs": "agree"}, "rates": {"about": "By transition-state theory, at kT/h over the highest in free energy of the top and the two sides, with no tunnelling, diffusion or count of equivalent paths. Where two fragments meet, a constant is per site, and is to be multiplied by both coverages. The adsorbate's atoms vibrate harmonically on a rigid slab, with imaginary modes and those under 50 cm⁻¹ raised to that, which understates the entropy of what is loosely bound.", "°C": [200, 300, 400], "forward": {"rev-vdW-DF2_zero_point_change_to_the_top_eV": -0.05, "rev-vdW-DF2_prefactor_over_the_top_at_300_°C_per_s": "1.5e+13", "log10_rate_constant_per_s": {"rev-vdW-DF2": [7.0, 8.1, 8.9], "r²SCAN+rVV10": [7.2, 8.3, 9.1], "optB88-vdW": [7.3, 8.3, 9.1], "RPBE": [7.0, 8.1, 8.9], "range": [0.3, 0.2, 0.2], "range_without_RPBE": [0.3, 0.2, 0.2]}}, "backward": {"rev-vdW-DF2_zero_point_change_to_the_top_eV": 0.0, "rev-vdW-DF2_prefactor_over_the_top_at_300_°C_per_s": "2.9e+12", "log10_rate_constant_per_s": {"rev-vdW-DF2": [1.7, 3.5, 4.9], "r²SCAN+rVV10": [0.5, 2.6, 4.0], "optB88-vdW": [1.5, 3.5, 4.8], "RPBE": [2.1, 3.9, 5.2], "range": [1.6, 1.3, 1.2], "range_without_RPBE": [1.2, 0.9, 0.9]}}}, "in_rev-vdW-DF2": {"apart": {"CCCO*": "C to 4 Rh; C to 2 Rh; C to 1 Rh", "C2*": "C to 3 Rh (×2)", "CO*": "C to 2 Rh"}, "along_the_path": {"before": {"eV_against_the_top_on_the_structures_mesh": -0.62, "parting_C2–C3_Å": 1.43, "bonded": "C to 4 Rh; C to 2 Rh; C to 1 Rh"}, "top": {"eV_against_the_top_on_the_structures_mesh": 0.0, "parting_C2–C3_Å": 2.01, "bonded": "C to 4 Rh; C to 2 Rh; C to 1 Rh"}, "after": {"eV_against_the_top_on_the_structures_mesh": -0.92, "parting_C2–C3_Å": 3.28, "bonded": "C to 3 Rh (×2); C to 2 Rh"}}, "at_the_top": {"bonds_to_the_slab_Å": {"C1–Rh(s)": [1.97, 1.97, 2.46, 2.53], "C2–Rh(s)": [1.99, 2.16], "C3–Rh(s)": [1.87]}, "own_bonds_Å": {"C1–C2": 1.36, "C3–O4": 1.16}, "bader_charge_e": -0.66, "bader_charges_e": {"C1": -0.32, "C2": -0.25, "C3": 1.0, "O4": -1.08}, "work_function_eV": {"clean": 5.37, "with_it": 5.69}, "d_band_centre_of_the_bonded_atoms_when_clean_eV": -1.69, "largest_move_of_a_slab_atom_Å": 0.29, "wavenumbers_cm-1": "348i 48 115 245 341 353 405 418 471 489 1270 1934", "structure_Å": "C1 0.00 0.00 1.12; C2 -1.27 0.11 1.58; C3 -2.45 -1.46 2.03; O4 -2.87 -1.64 3.09; Rh(s) 0.98 1.36 0.09; Rh(s) 0.95 -1.39 0.10; Rh(s) -1.79 1.36 0.11; Rh(s) -1.85 -1.49 0.25"}}, "run_times": ["a search for a fragment's poses with the learned potential PET-MAD (84 atoms): 680 s on 16 vCPUs (AMD EPYC).", "a search for a step's saddles with the learned potential PET-MAD (84 atoms): 471 s on 16 vCPUs (AMD EPYC).", "rev-vdW-DF2 search for a saddle and its ends in our DFT code, with the learned potential PET-MAD choosing the steps (84 atoms): 1,710 s on 16 vCPUs (Intel Xeon).", "rev-vdW-DF2 relaxation of a slab in our DFT code (80 atoms): 67 s on 16 vCPUs (Intel Xeon).", "rev-vdW-DF2 single point on a slab in our DFT code, with a search for lower electronic states, 3 runs (80 to 84 atoms): 36 to 509 s each on 16 vCPUs (AMD EPYC).", "r²SCAN+rVV10 single point on a slab in our DFT code, with a search for lower electronic states, 2 runs (80 to 84 atoms): 157 to 268 s each on 16 vCPUs (AMD EPYC, Intel Xeon).", "optB88-vdW single point on a slab in our DFT code, with a search for lower electronic states, 2 runs (80 to 84 atoms): 106 to 129 s each on 16 vCPUs (Intel Xeon).", "RPBE single point on a slab in our DFT code, with a search for lower electronic states, 2 runs (80 to 84 atoms): 46 to 153 s each on 16 vCPUs (AMD EPYC, Intel Xeon).", "searches for saddles and their ends with a learned potential, and not DFT (84 atoms): 11 s on one shared H100.", "rev-vdW-DF2 force constants of an adsorbate by finite differences in our DFT code (84 atoms): 555 s on 16 vCPUs (AMD EPYC)."]}